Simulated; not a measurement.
{"formula": "SrRh2B2N", "space_group": "I4/mmm", "property": "Bader charges", "method": {"name": "r²SCAN, with Bader's analysis of the density", "program": "our DFT code", "known_error": "In our tests on over 100 crystals, our DFT code's and VASP's mean charges of an element differed by 0.01 e in the median, and by about 0.3 e at most, in perchlorates, where our DFT code's match a calculation with all the electrons."}, "notes": ["A Bader charge is not an oxidation state: in a salt it's usually smaller, and in an alloy it also counts how the atoms share the space.", "Our own script averages the atoms' charges, and gives any maximum of the density on a bond between two like atoms of a non-metal or metalloid to those atoms.", "Electrons between the atoms, as in an electride, count as an atom's unless the density has a maximum there."], "values": {"mean_charges_e": {"Sr": 1.45, "Rh": -0.45, "B": 0.82, "N": -2.2}, "mean_basin_volumes_Å3": {"Sr": 15.6, "Rh": 17.1, "B": 5.7, "N": 14.2}}, "structure": {"cell": {"a": 3.851, "c": 10.154}, "sites": [["Sr", "2a", 0, 0, 0], ["Rh", "4d", 0, 0.5, 0.25], ["B", "4e", 0, 0, 0.3588], ["N", "2b", 0, 0, 0.5]], "relaxed_in": "r²SCAN", "starting_structure": "a calculated one, made by putting other elements into a structure from the Materials Project or the Crystallography Open Database and relaxing it with the learned potential PET-OMat"}, "ground_state": {"method": "r²SCAN", "program": "our DFT code", "energy_above_hull_meV_per_atom": 0, "magnetic_order": "none"}, "run_times": {"this_property": ["Our DFT code, r²SCAN single point with Bader charges (6 atoms, 1,125 k-points): 19 s on 4 vCPUs (Intel Xeon)."]}}